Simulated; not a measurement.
{"title": "HCl breaking the last Si–Si back bond of (*Si)SiHF₂, on Si(111), with one H on each top Si atom", "sort": "cleavage of the last back bond", "process": "chemical etching, by neutral molecules or atoms in a vacuum, with no ions, light or solvent", "equation": "(*Si)SiHF₂ + HCl(g) → *SiH + SiHClF₂(g)", "notation": "A star marks an atom that is bound to the rest of the solid, a dot a dangling bond, and (g) one molecule or atom in the gas.", "surface": "Si(111), with one H on each top Si atom. In place of one H, a further Si atom with H, F and F was bound to the surface.", "molecules": ["HCl, hydrogen chloride"], "series": [{"series": "A molecule breaks one of a surface atom's bonds (the proton's relay: none; the surface: Si(111), with one H on each top Si atom; the site: 1; the bond: to *Si (a back bond); the atom's end groups: HF₂; the atom's bonds to the solid: 1; the added atom: Si)", "what_changes": "the etchant", "here": "HCl"}, {"series": "A molecule breaks one of a surface atom's bonds (the etchant: HCl; the proton's relay: none; the surface: Si(111), with one H on each top Si atom; the site: 1; the bond: to *Si (a back bond); the atom's bonds to the solid: 1; the added atom: Si)", "what_changes": "the atom's end groups", "here": "HF₂"}], "method": {"slab": "The slab was cut from the bulk crystal, with 3 bilayers and an H-capped back. The lowest bilayer and its H are held. For this record DFT relaxed all but the 27 held atoms of the slab's 75 (Si₅₅H₁₈F₂), in a periodic cell of 11.53 by 11.53 Å at 120° (1.15 nm²) that is 27.5 Å high. The cell's sides and the held atoms' places were set beforehand, with our DFT code, another plane-wave PAW code.", "dft": "Plane-wave PAW DFT in VASP 6.6.1, with a cutoff of 500 eV, a 2×2 mesh of k-points shifted from Γ by 0.5 and 0.5 of a step, Gaussian smearing of 0.01 eV and a dipole correction. Each gas is one molecule in a box, at the same cutoff. The PAW datasets are VASP's Cl_h, F_GW_new, H_GW and Si, whose projectors are applied in real space on slabs. Structures were converged on r²SCAN+rVV10's own forces, to 0.03 eV/Å unless a doubt says otherwise, by our optimiser, in which a learned potential only chooses the next point. Each energy is then a single point from a fresh start, with its total moment held at a whole number. Where a closed shell on a slab had orbitals that polarise easily, or a narrow gap, a start with opposed moments was tried too, and a triplet if that won, if the gap was narrow or, in r²SCAN+rVV10, if one atom had filled and empty levels close together. A molecule with a small gap was tried at other total moments. Other methods began from r²SCAN+rVV10's moments, and on a slab kept an open shell's total. The lowest state is given, and that search can miss a lower one. The values in HSE06-D3(BJ), rev-vdW-DF2 and RPBE are such single points on r²SCAN+rVV10's structures, and not those methods' own minima or saddles. RPBE has no dispersion term, so can put a state that dispersion binds, as it does a large adsorbed molecule, far too high. Short launches in RPBE start each run, seed its spins, and print the charges of r²SCAN+rVV10's orbitals, which they then hold still. Their energies and forces, of which VASP can warn, aren't used. HSE06's exact exchange is on VASP's coarser grid (PRECFOCK = Fast), which by an estimate puts about 1% of such cases off by 0.02 to 0.05 eV, or over 10% of a small value.", "search": "Paths were searched with the potential PET-MAD (PET-MAD-S 1.6, learned from r²SCAN without spin), with D3(BJ) added. From 1 choice of reacting atoms it relaxed 96 poses with the bonds half made, tried to climb from 2 of them to saddles, and drove the bonds from 10 other starts, and found 12 paths, repeats included. 4 of the lowest paths were then tried in DFT. The record gives one that runs downhill from the gas if there is one, and otherwise the lowest, preferring those without side reactions. Each saddle has a negative curvature in DFT, and was followed down on both sides. A lower path, or another reaction altogether, may exist. Any barrier between the gas and the path's start wasn't searched for in DFT. Beside those counts, a second search from 22 new starts, with another learned potential, offered DFT one further path. The path that is given came from it. The lowest product was also sought by a second search, from new starts.", "clusters": "A value “on a cluster” is the slab's in HSE06-D3(BJ), plus the named method's less HSE06-D3(BJ)'s on H11ClF2Si5, which is cut from each structure around the reacting atoms, with H on its 9 cut bonds. A gas is its own cluster. Those runs are PySCF's, all-electron and scalar-relativistic (X2C), with density fitting and no counterpoise correction. The functionals are in x2c-TZVPPall with added diffuse functions, and the VV10 and rVV10 terms are evaluated on densities that were converged without them. CCSD(T) is on restricted Hartree–Fock orbitals in x2c-TZVPPall, with a frozen core, and without the empty natural orbitals that MP2 and HSE06 hardly fill. MP2 adds those orbitals and the step to x2c-QZVPPall with diffuse functions, without extrapolating. Whatever the cluster leaves out, such as most of a molecule's binding by dispersion, stays the hybrid's. As a test of the cut, the change from r²SCAN+rVV10 to HSE06-D3(BJ) in the barrier differs by 0.02 eV between cluster and slab, or 1% of that value. In six steps of deposition, ωB97M-V's values on a cluster lay a mean 0.07 eV (6%) from its values on the whole slab in our DFT code, mostly binding more, and 0.19 eV (25%) for one adsorption.", "zero_point_terms": "They are harmonic, from the vibrations of 10 atoms at and around the reacting bonds, with all the others held. DFT's are from central differences of 0.03 Å, which soften the turning of an X–H, so that a free H₂'s or HF's reads up to about 200i cm⁻¹. "}, "known_errors": ["Where 17 saddles from the same search were set against experiments, mostly for small molecules on silicon and metals, r²SCAN+rVV10's energy from the gas was off by 0.38 eV on average (70% of their mean size), and too low in 16. Against seven measured activation energies of eliminations from silanes, halodisilanes and germanes in the gas, r²SCAN+rVV10 with zero-point terms was off by 0.18 eV on average (8%), and missed our mark on the changes between like reactions (0.28 eV off, or about 100% of their mean size). On those molecules ωB97M-V (7%) and CCSD(T) (5%) met our marks. The highest step of one atom's removal didn't predict the measured activation energies of eight whole etches of Si and SiO₂, and missed our mark. Three of those, all by halogens or their atoms, had a stage for which no path to a stable product was found, and the other five were off by 0.8 eV on average (about 80%). These checks, and any counts of repeated searches, are from calculations in our DFT code, another code. The quickest 26 of 28 steps that were searched afresh in both codes had the same sort of outcome, though in one a search found only a part of the path. Their r²SCAN+rVV10 barriers and other energies differed by a mean 0.018 eV (under 2%), and by at most 0.05 eV but for two reaction energies (0.13 and 0.28 eV), whose searches probably found different products. The other 2 weren't compared.", "In a random 44 steps with a whole barrier, a harder search from another seed moved that by a mean 0.04 eV (3%), and lowered no highest saddle by over 0.05 eV, but in two it found only a barrier 0.3 or 0.5 eV (5 or 48%) higher. Of eight with a partial or stray path, it lowered one by 1.05 eV (75% of those barriers' mean). Of 11 with no barrier, it gave a saddle in one. ", "Energies are electronic ones, extrapolated to no smearing, with no zero-point, thermal or entropy terms and no spin–orbit coupling. They hold for this slab and coverage, and the slab's size wasn't varied for this case."], "reacting_bonds": {"mechanism_searched": "The reacting Si atom gains Cl, and the Si atom from which it parts gains H.", "site_and_mechanism": "directly", "bonds_to_form": ["Si72–Cl76", "Si46–H77"], "bonds_to_break": ["Cl76–H77", "Si72–Si46"]}, "outcome": "One saddle was found on the path.", "values": [{"quantity": "barrier", "definition": "The energy of the saddle less that of the path's start.", "eV": {"r²SCAN+rVV10": 1.33, "CCSD(T) on a cluster": 1.74, "HSE06-D3(BJ)": 1.5, "rev-vdW-DF2": 1.31, "RPBE": 1.65, "ωB97M-V on a cluster": 1.65}, "agreement": "The slab's 3 methods with dispersion span 0.19 eV, or 14% of r²SCAN+rVV10's value.", "zero_point_term_to_add_eV": {"r²SCAN+rVV10": -0.05}}, {"quantity": "saddle's energy from the gas", "definition": "The energy of the saddle less that of the reactants apart. It's negative where the saddle lies below the gas's level.", "eV": {"r²SCAN+rVV10": 1.13, "CCSD(T) on a cluster": 1.54, "HSE06-D3(BJ)": 1.27, "rev-vdW-DF2": 1.11, "RPBE": 1.67, "ωB97M-V on a cluster": 1.44}, "agreement": "The slab's 3 methods with dispersion agree on the sign, and span 0.16 eV, or 14% of r²SCAN+rVV10's value. RPBE, without dispersion, has the same sign as r²SCAN+rVV10.", "zero_point_term_to_add_eV": {"r²SCAN+rVV10": -0.01}}, {"quantity": "reverse barrier", "definition": "The energy of the saddle less that of the path's end.", "eV": {"r²SCAN+rVV10": 2.17, "CCSD(T) on a cluster": 2.57, "HSE06-D3(BJ)": 2.19, "rev-vdW-DF2": 2.04, "RPBE": 2.53, "ωB97M-V on a cluster": 2.5}, "agreement": "The slab's 3 methods with dispersion span 0.15 eV, or 7% of r²SCAN+rVV10's value.", "zero_point_term_to_add_eV": {"r²SCAN+rVV10": -0.08}}, {"quantity": "adsorption energy", "definition": "The energy of the path's start less that of the reactants apart. It's negative where the gas binds, before it reacts. Only places near the reacting sites were searched.", "eV": {"r²SCAN+rVV10": -0.2, "CCSD(T) on a cluster": -0.2, "HSE06-D3(BJ)": -0.23, "rev-vdW-DF2": -0.2, "RPBE": 0.02, "ωB97M-V on a cluster": -0.2}, "agreement": "The slab's 3 methods with dispersion agree on the sign, and span 0.03 eV, or 15% of r²SCAN+rVV10's value.", "zero_point_term_to_add_eV": {"r²SCAN+rVV10": 0.03}}, {"quantity": "reaction energy", "definition": "The energy of the products apart less that of the reactants apart. It's negative where the step releases energy. The surface after was relaxed from this path's end, and may not be in its lowest form.", "eV": {"r²SCAN+rVV10": -0.86, "CCSD(T) on a cluster": -0.82, "HSE06-D3(BJ)": -0.67, "rev-vdW-DF2": -0.74, "RPBE": -0.98, "ωB97M-V on a cluster": -0.83}, "agreement": "The slab's 3 methods with dispersion agree on the sign, and span 0.19 eV, or 22% of r²SCAN+rVV10's value. RPBE, without dispersion, has the same sign as r²SCAN+rVV10.", "zero_point_term_to_add_eV": {"r²SCAN+rVV10": 0.06}}, {"quantity": "reaction energy before anything leaves", "definition": "The energy of the path's end less that of the reactants apart.", "eV": {"r²SCAN+rVV10": -1.04, "CCSD(T) on a cluster": -1.03, "HSE06-D3(BJ)": -0.91, "rev-vdW-DF2": -0.93, "RPBE": -0.86, "ωB97M-V on a cluster": -1.06}, "agreement": "The slab's 3 methods with dispersion agree on the sign, and span 0.13 eV, or 12% of r²SCAN+rVV10's value. RPBE, without dispersion, has the same sign as r²SCAN+rVV10.", "zero_point_term_to_add_eV": {"r²SCAN+rVV10": 0.07}}, {"quantity": "desorption energy of what leaves", "definition": "The energy of the products apart less that of the path's end. It includes the surface's relaxation afterwards, and no barrier to it was searched for.", "eV": {"r²SCAN+rVV10": 0.18, "CCSD(T) on a cluster": 0.21, "HSE06-D3(BJ)": 0.25, "rev-vdW-DF2": 0.19, "RPBE": -0.11, "ωB97M-V on a cluster": 0.23}, "agreement": "The slab's 3 methods with dispersion agree on the sign, and span 0.07 eV, or 39% of r²SCAN+rVV10's value. RPBE, without dispersion, has the opposite sign to r²SCAN+rVV10.", "zero_point_term_to_add_eV": {"r²SCAN+rVV10": -0.01}}], "rate_constants": {"about": "log₁₀ of rates in s⁻¹ over one saddle at one site, by harmonic transition-state theory. Each takes its method's energies, and r²SCAN+rVV10's quantum vibrations of the atoms that the zero-point terms cover, with those under 50 cm⁻¹ raised to that. The spread is that of the methods with dispersion. It isn't the whole error, since tunnelling, other paths, anharmonic motion and the other atoms' entropy are left out. None is given where a barrier is too low for the theory, or from a molecule that the method binds by under 3kT. They haven't been checked against measurements, and aren't rates of growth or etching.", "tables": [{"of": "From the gas over the saddle. It's for a free site and an ideal gas at 1 Torr, and holds while adsorbed molecules mostly desorb again. None is given where they would mostly fill the site.", "rates": [{"celsius": 25, "log10_per_second": {"r²SCAN+rVV10": -16.7, "CCSD(T) on a cluster": -23.5, "HSE06-D3(BJ)": -19.1, "rev-vdW-DF2": -16.4, "RPBE": -25.7, "ωB97M-V on a cluster": -21.9}, "spread_in_decades": 7.1}, {"celsius": 250, "log10_per_second": {"r²SCAN+rVV10": -8.6, "CCSD(T) on a cluster": -12.5, "HSE06-D3(BJ)": -10.0, "rev-vdW-DF2": -8.4, "RPBE": -13.8, "ωB97M-V on a cluster": -11.6}, "spread_in_decades": 4.1}, {"celsius": 600, "log10_per_second": {"r²SCAN+rVV10": -4.2, "CCSD(T) on a cluster": -6.5, "HSE06-D3(BJ)": -5.0, "rev-vdW-DF2": -4.1, "RPBE": -7.3, "ωB97M-V on a cluster": -6.0}, "spread_in_decades": 2.4}]}, {"of": "From the path's start over the saddle. The molecule can desorb instead, so this doesn't rank gases by how readily they react.", "rates": [{"celsius": 25, "log10_per_second": {"r²SCAN+rVV10": -10.3, "CCSD(T) on a cluster": -17.3, "HSE06-D3(BJ)": -13.2, "rev-vdW-DF2": -10.0, "RPBE": null, "ωB97M-V on a cluster": -15.7}, "spread_in_decades": 7.3}, {"celsius": 250, "log10_per_second": {"r²SCAN+rVV10": -1.1, "CCSD(T) on a cluster": -5.1, "HSE06-D3(BJ)": -2.8, "rev-vdW-DF2": -1.0, "RPBE": null, "ωB97M-V on a cluster": -4.2}, "spread_in_decades": 4.1}]}, {"of": "Backwards from the path's end over the saddle. The molecule can desorb instead, so this doesn't rank gases by how readily they react.", "rates": [{"celsius": 25, "log10_per_second": {"r²SCAN+rVV10": -23.6, "CCSD(T) on a cluster": -30.3, "HSE06-D3(BJ)": -23.8, "rev-vdW-DF2": -21.3, "RPBE": null, "ωB97M-V on a cluster": -29.1}, "spread_in_decades": 9.0}, {"celsius": 250, "log10_per_second": {"r²SCAN+rVV10": -8.3, "CCSD(T) on a cluster": -12.1, "HSE06-D3(BJ)": -8.4, "rev-vdW-DF2": -7.0, "RPBE": null, "ωB97M-V on a cluster": -11.5}, "spread_in_decades": 5.1}, {"celsius": 600, "log10_per_second": {"r²SCAN+rVV10": null, "CCSD(T) on a cluster": null, "HSE06-D3(BJ)": -0.2, "rev-vdW-DF2": null, "RPBE": null, "ωB97M-V on a cluster": null}}]}]}, "notes": ["A separate search over sites and conformers found no product of this equation alone that lies more than 0.05 eV below this path's."], "states": {"about": "All of these are r²SCAN+rVV10's, unless a key names another method. An atom's number is its place in the cell, and a bonded neighbour is any atom within about 1.3 times the sum of the covalent radii, which at a saddle can be a mere contact. Energies count from the surface before the step, with any arriving gas far away. An imaginary wavenumber is from DFT's curvature along a direction that the optimiser's model gave, so its size is roughly a lower limit. Stiff vibrations are the harmonic ones above 1300 cm⁻¹, of the atoms around the reacting bonds alone. A slab's gap and edges are those of the whole thin slab at its k-points, surface states and underside included, so they aren't the material's own. Those points omit Γ, so they can overstate even the slab's gap, and serve only to compare states. Where a molecule has no bound empty level, its LUMO is a state of its box. The dipole is the whole cell's, and is positive where its positive end is on top. Bader's charges are left out where their basins were doubtful, and on a slab with covalent bonds between like atoms, where their signs can mislead. Hirshfeld's are on another scale, and are usually several times smaller. ", "in_order": [{"state": "the surface before the step", "is": "a minimum", "lengths_Å": {"Si72–Si46": 2.33}, "stiff_vibrations_per_cm": [2227], "bonded_neighbours_Å": {"Si46": "Si72 2.33, Si45 2.35, Si43 2.35, Si37 2.35", "Si72": "H73 1.48, F75 1.60, F74 1.60, Si46 2.33"}, "hirshfeld_charges_e": {"Si46": -0.01, "Si72": 0.41}, "gap_eV": {"r²SCAN+rVV10": 1.43, "HSE06-D3(BJ)": 1.85}, "band_edges_from_the_vacuum_eV": {"r²SCAN+rVV10": {"highest_filled": -5.31, "lowest_empty": -3.87}, "HSE06-D3(BJ)": {"highest_filled": -5.56, "lowest_empty": -3.71}}, "dipole_e_Å": -0.16}, {"state": "the arriving gas", "is": "a molecule of HCl", "lengths_Å": {"Cl76–H77": 1.28}, "stiff_vibrations_per_cm": [2979], "bonded_neighbours_Å": {"Cl76": "H77 1.28", "H77": "Cl76 1.28"}, "hirshfeld_charges_e": {"Cl76": -0.11, "H77": 0.11}, "homo_lumo_gap_eV": {"r²SCAN+rVV10": 7.79, "HSE06-D3(BJ)": 8.3}}, {"state": "the path's start", "is": "a minimum", "energy_eV": -0.2, "lengths_Å": {"Si72–Cl76": 4.41, "Si46–H77": 4.67, "Cl76–H77": 1.28, "Si72–Si46": 2.33}, "stiff_vibrations_per_cm": [2234, 2884], "bonded_neighbours_Å": {"Si46": "Si72 2.33, Si45 2.35, Si37 2.35, Si43 2.35", "Si72": "H73 1.48, F75 1.59, F74 1.61, Si46 2.33", "Cl76": "H77 1.28", "H77": "Cl76 1.28"}, "hirshfeld_charges_e": {"Si46": -0.01, "Si72": 0.41, "Cl76": -0.1, "H77": 0.09}, "gap_eV": {"r²SCAN+rVV10": 1.43, "HSE06-D3(BJ)": 1.85}, "dipole_e_Å": -0.25}, {"state": "the saddle", "is": "a saddle", "energy_eV": 1.13, "lengths_Å": {"Si72–Cl76": 2.55, "Si46–H77": 1.82, "Cl76–H77": 1.7, "Si72–Si46": 2.61}, "angles_deg": {"H77–Cl76–Si72": 42, "Si46–Si72–Cl76": 85, "Cl76–H77–Si46": 168, "Si72–Si46–H77": 41}, "imaginary_wavenumber_per_cm": 734, "stiff_vibrations_per_cm": [1333, 2327], "bonded_neighbours_Å": {"Si46": "H77 1.82, Si43 2.35, Si37 2.36, Si45 2.36, Si72 2.61", "Si72": "H73 1.46, H77 1.71, F74 1.58, F75 1.61, Cl76 2.55, Si46 2.61", "Cl76": "Si72 2.55", "H77": "Si72 1.71, Si46 1.82"}, "hirshfeld_charges_e": {"Si46": 0.04, "Si72": 0.43, "Cl76": -0.14, "H77": -0.01}, "gap_eV": {"r²SCAN+rVV10": 1.43, "HSE06-D3(BJ)": 1.86}, "dipole_e_Å": -0.31}, {"state": "the path's end", "is": "a minimum", "energy_eV": -1.04, "lengths_Å": {"Si72–Cl76": 2.02, "Si46–H77": 1.49, "Cl76–H77": 3.16, "Si72–Si46": 4.43}, "stiff_vibrations_per_cm": [2176, 2333], "bonded_neighbours_Å": {"Si46": "H77 1.49, Si37 2.34, Si45 2.34, Si43 2.35", "Si72": "H73 1.46, F74 1.58, F75 1.58, Cl76 2.02", "Cl76": "Si72 2.02", "H77": "Si46 1.49"}, "hirshfeld_charges_e": {"Si46": 0.06, "Si72": 0.51, "Cl76": -0.06, "H77": -0.08}, "gap_eV": {"r²SCAN+rVV10": 1.43, "HSE06-D3(BJ)": 1.85}, "dipole_e_Å": 0.21}, {"state": "the surface after the step", "is": "a minimum", "lengths_Å": {"Si46–H77": 1.5}, "stiff_vibrations_per_cm": [2144], "bonded_neighbours_Å": {"Si46": "H77 1.50, Si37 2.35, Si45 2.35, Si43 2.35", "H77": "Si46 1.50"}, "hirshfeld_charges_e": {"Si46": 0.06, "H77": -0.07}, "gap_eV": {"r²SCAN+rVV10": 1.43, "HSE06-D3(BJ)": 1.85}, "band_edges_from_the_vacuum_eV": {"r²SCAN+rVV10": {"highest_filled": -5.05, "lowest_empty": -3.62}, "HSE06-D3(BJ)": {"highest_filled": -5.32, "lowest_empty": -3.47}}, "dipole_e_Å": 0.0}, {"state": "the leaving gas", "is": "a molecule of SiHClF₂", "lengths_Å": {"Si72–Cl76": 2.02}, "stiff_vibrations_per_cm": [2334], "bonded_neighbours_Å": {"Si72": "H73 1.46, F74 1.58, F75 1.58, Cl76 2.02", "Cl76": "Si72 2.02"}, "hirshfeld_charges_e": {"Si72": 0.52, "Cl76": -0.09}, "homo_lumo_gap_eV": {"r²SCAN+rVV10": 8.75, "HSE06-D3(BJ)": 9.19}}]}, "structures": {"about": "Positions in Å of the reacting groups and the atoms that hold them, with the vacuum along +z. The minima and saddles are r²SCAN+rVV10's. The slab is periodic in its plane, so two bonded atoms may be printed a cell apart.", "the path's start": "Si37 5.78 5.56 13.77; Si43 1.91 5.55 13.75; Si45 3.85 2.20 13.76; Si46 3.84 4.43 14.49; Si72 3.77 4.44 16.82; H73 2.47 4.14 17.45; F74 4.81 3.35 17.40; F75 4.27 5.84 17.38; Cl76 3.97 0.31 18.35; H77 4.44 1.47 18.05", "the saddle": "Si37 5.79 5.56 13.80; Si43 1.90 5.56 13.79; Si45 3.85 2.19 13.80; Si46 3.84 4.44 14.50; Si72 3.90 5.06 17.03; H73 2.73 5.02 17.91; F74 5.36 5.03 17.64; F75 3.85 6.59 16.50; Cl76 3.84 2.55 17.44; H77 3.83 3.62 16.12", "the path's end": "Si37 5.77 5.55 13.76; Si43 1.92 5.55 13.77; Si45 3.84 2.21 13.77; Si46 3.85 4.44 14.51; Si72 2.91 4.76 18.83; H73 2.55 5.05 20.22; F74 4.47 4.94 18.65; F75 2.19 5.77 17.86; Cl76 2.40 2.88 18.31; H77 3.87 4.44 16.00"}, "run_times": ["relaxations with the learned potential PET-MAD and D3(BJ) (75 atoms): 46 s on 8 vCPUs (AMD EPYC).", "search for the step's paths with the learned potential PET-MAD and D3(BJ) (77 atoms): 1,899 s on 16 vCPUs (AMD EPYC).", "starts for a second search with the learned potential PET-MAD and D3(BJ) (77 atoms): 206 s on 8 vCPUs (AMD EPYC).", "searches for saddles and their ends with a learned potential, and not DFT (77 atoms): 39 s on one shared H100.", "single points on a second search's paths with the learned potential PET-MAD and D3(BJ) (77 atoms): 44 s on 4 vCPUs (AMD EPYC).", "search for the lowest product with the learned potential PET-MAD and D3(BJ) (77 atoms): 116 s on 16 vCPUs (AMD EPYC).", "first guesses at the step's saddles with the learned potential PET-MAD and D3(BJ) (77 atoms): 208 s on 16 vCPUs (AMD EPYC).", "relaxations with a learned potential, and not DFT (72 atoms): 8 s on one shared H100.", "checks of the proposed structures with the learned potential PET-MAD and D3(BJ) (77 atoms): 31 s on 8 vCPUs (AMD EPYC).", "single points of a molecule or a capped cluster in HSE06-D3(BJ), ωB97M-V, r²SCAN+rVV10, in a triple-zeta basis, in PySCF, 7 runs (2 to 19 atoms): 6 to 176 s each on 8 vCPUs (AMD EPYC, Intel Xeon).", "CCSD(T) of a molecule or a capped cluster in a triple-zeta basis, with MP2 in a quadruple-zeta one, in PySCF, 4 runs (17 to 19 atoms): 454 to 600 s each on 16 vCPUs (AMD EPYC).", "CCSD(T) of a molecule or a capped cluster in a triple-zeta basis, with MP2 in a quadruple-zeta one, in PySCF, 3 runs (2 to 14 atoms): 8 to 58 s each on 8 vCPUs (AMD EPYC)."]}